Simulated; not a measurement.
{"formula": "UO2Br", "space_group": "Cmcm", "property": "electronic permittivity and Born charges", "method": {"name": "HSE06 perturbation theory, with the ions held, on the structure from r²SCAN+rVV10, in its magnetic order and averaged over that order's domains", "program": "dft", "known_error": "In our tests of HSE06 on 15 magnetic insulators, beside four in which it gave no value or didn't finish, the electronic permittivity was typically 6% from the measured one, and no crystal's mean error was much over 10%, except in two compounds of Eu, whose values were 20 and 51% too high, but no tested crystal was made of layers or chains."}, "notes": ["The indices and the reflectance, at normal incidence, hold well below the gap and above the vibrations, and the polarisability is by Clausius and Mossotti's relation. A single permittivity is a mean over directions, and the single index and the reflectance follow from the mean electronic permittivity. The principal indices are listed lowest first, and the birefringence is their spread.", "Tensors have x along a and y in the plane of a and b, and a Born tensor is that of the atom at its site's listed position, with a row for each direction of the field. An element's sites are numbered in the structure's order.", "The structure's stability wasn't tested in HSE06.", "The values leave out spin–orbit coupling.", "The remaining notes are on the crystal's structure and ground state.", "A partly filled 5f shell has several states in r²SCAN, and a calculation can end in one that is up to 0.1 eV per atom above the lowest, with another gap and another ranking of the magnetic orders.", "The ground state's moments on uranium are the spins alone, without the orbital moments that spin–orbit coupling brings. The real moments on uranium, and their order, may be quite different, or they may vanish.", "r²SCAN puts the filled 5f levels of uranium too high and the empty ones too low, so the real gap may be much wider than r²SCAN's, as it was by 1.5 to 2 eV in our tests of three dioxides.", "With spin–orbit coupling a gap in r²SCAN+rVV10 is usually too narrow, so it needn't be nearer the real one than the gap without.", "r²SCAN+rVV10 can choose the wrong magnetic order, or give one to a crystal that really has none."], "caution": "Some of these results are doubtful; see the notes after them.", "structure": {"cell": {"a": 4.114, "b": 20.158, "c": 4.001}, "sites": [["U", "4c", 0, 0.078, 0.25], ["O", "4c", 0, 0.5778, 0.25], ["O", "4c", 0, 0.9641, 0.25], ["Br", "4c", 0, 0.8143, 0.25]], "relaxed_in": "r²SCAN+rVV10", "starting_structure": "a measured one from the Crystallography Open Database"}, "values": {"electronic_permittivity": 4.62, "refractive_index": 2.15, "principal_refractive_indices": [2.098, 2.103, 2.246], "birefringence": 0.148, "reflectance_below_the_gap": 0.133, "electronic_polarisability_Å3_per_formula_unit": 10.8, "electronic_permittivity_tensor": [[4.42, 0, 0], [0, 4.4, 0], [0, 0, 5.04]], "born_charges_e": [{"site": "U", "mean": 6.97, "tensor": [[8.2, 0, 0], [0, 5.2, 0], [0, 0, 7.51]]}, {"site": "O1", "mean": -2.8, "tensor": [[-7.13, 0, 0], [0, -0.51, 0], [0, 0, -0.75]]}, {"site": "O2", "mean": -2.97, "tensor": [[-0.76, 0, 0], [0, -3.27, 0], [0, 0, -4.89]]}, {"site": "Br", "mean": -1.2, "tensor": [[-0.32, 0, 0], [0, -1.42, 0], [0, 0, -1.87]]}]}, "ground_state": {"method": "r²SCAN+rVV10", "program": "dft", "energy_above_hull_meV_per_atom": 0, "magnetic_order": "antiferromagnetic"}, "notes_on_the_results": {"notes": ["Light that passes straight through the layers has indices of 2.103 and 2.246, which differ by 0.143.", "Where the gap without exact exchange is narrow or closed, as it is here, HSE06's electronic permittivity can be far off.", "The remaining notes are on the crystal's structure and ground state.", "In its magnetic order, a distortion shifts atoms by up to 0.06 Å, which is averaged out in the structure that is given."]}, "run_times": {"this_property": ["HSE06 single point (16 atoms, 32 k-points, spin-polarised): 7.0 min on 16 vCPUs (AMD EPYC).", "HSE06 DFPT permittivity and Born charges with their ground state (16 atoms, 32 k-points, spin-polarised): 38 min on 32 vCPUs (Intel Xeon).", "Together these used 22 vCPU-hours."]}}